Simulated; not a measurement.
{"material": "NbIr on diamond(111)", "family": "contacts to diamond", "design": {"semiconductor": "diamond", "face": "(111)", "contact": "NbIr", "termination": null}, "name": "NbIr on diamond(111)", "semiconductor": "diamond", "semiconductor_face": "(111)", "contact": "NbIr", "contact_structure": "relaxed from COD 2310164", "contact_space_group": "P4/mmm", "spin": "none, so any magnetic order is left out", "terminating_element": null, "segregated_element": null, "method": "Periodic cells of alternating semiconductor and contact, each with two interfaces and its own orientation of the contact, which takes the strain. The learned potential PET-MAD chose each cell's endings and arrangement. Our DFT code then relaxed all but the semiconductor's middle in r²SCAN (PAW, 480 eV). A barrier joins r²SCAN's Fermi level to the bulk's HSE06 band edges through the electrostatic potential in that middle, with spin–orbit coupling in the valence edge. It and the interface energy are means of the cell's two interfaces. The interface energy is against the bulk semiconductor and the strained contact, whose strain energy is the learned potential's, at the chemical potentials given, which are in the middle of any range that is left free, and against the pure element for any added atoms. That with no reservoir has each cell at the potentials that favour it least, of those that the two crystals allow. A relaxation has settled once its forces are under 0.12 eV/Å and the next step promises under 0.03 eV, or once they are under 0.35 eV/Å and two steps have gained under 0.03 eV.", "check_against_measurements": {"summary": "This method failed its comparison with measurements on such contacts. Against published hole barriers of 38 contacts on bare or terminated diamond, it was 0.62 eV off (root mean square), and 0.31 eV too high on average. The difference between two contacts or terminations was 0.66 eV off, which ties with the 0.67 eV of predicting none. Compounds and interface energies are unchecked. That comparison came before terminated faces were made to keep their order, and a rerun of most of those cases was no better. The calculated gap is 5.30 eV, against a measured 5.47 (as quoted by Baumann and Nemanich, Journal of Applied Physics 83, 2072, 1998). So these values are this method's, and aren't known to be a real contact's.", "properties": {}}, "notes": ["every interface is clean and at 0 K; the search lets the outer 3 to 4 Å of each crystal mix, which for a reactive metal can take up most or all of the contact, as that may be only 11 Å thick", "the search is short and can miss the lowest arrangement, and the barriers have no image lowering or band bending", "the k-mesh is shifted to leave out the zone's centre, so states at a band's very edge aren't sampled; a negative barrier means that the Fermi level lies in the band, and its size is rough", "VASP supplied the band edges' small steps from the k-mesh to the true extrema, and the spin–orbit shift"], "electron_barrier_eV": 4.05, "hole_barrier_eV": 1.25, "hse06_band_gap_eV": 5.3, "interface_energy_J_per_m2": 3.46, "interface_energy_with_no_reservoir_J_per_m2": 3.89, "values_are": "means over the cells", "cells_without_a_result": 0, "barrier_standard_error_eV": 0.08, "barrier_standard_error_is": "from the 0.14 eV by which such a contact's cells usually scatter", "chemical_potentials_against_the_elements_eV": {"C": 0.0, "Nb": -0.59, "Ir": -0.59}, "cells": [{"contact_face": "(101)", "contact_strains_percent": [4.6, 1.6], "area_angstrom2": 43.9, "formula": "C144Ir16Nb20", "electron_barrier_eV": 4.2, "hole_barrier_eV": 1.1, "interface_energy_J_per_m2": 3.48, "k_mesh": [6, 4, 1], "largest_force_eV_per_angstrom": 0.33, "relaxation_settled": true, "thickest_mixed_layer_angstrom": 0.0, "contact_atoms": 36, "contact_atoms_over_3.6_angstrom_from_the_semiconductors": 24, "structure_from_the_learned_potential": {"lattice_angstrom": [[5.035, 0.0, 0.0], [0.0, 8.722, 0.0], [2.254, 0.415, 32.308]], "species": ["Nb", "Ir", "Ir", "Nb", "Nb", "Ir", "Ir", "Ir", "Nb", "Nb", "Nb", "Nb", "C", "C", "C", "C", "C", "C", "C", "C", "C", "C", "C", "C", "C", "C", "C", "C", "C", "C", "C", "C", "C", "C", "C", "C", "C", "C", "C", "C", "C", "C", "C", "C", "C", "C", "C", "C", "C", "C", "C", "C", "C", "C", "C", "C", "C", "C", "C", "C", "C", "C", "C", "C", "C", "C", "C", "C", "C", "C", "C", "C", "C", "C", "C", "C", "C", "C", "C", "C", "C", "C", "C", "C", "C", "C", "C", "C", "C", "C", "C", "C", "C", "C", "C", "C", "C", "C", "C", "C", "C", "C", "C", "C", "C", "C", "C", "C", "C", "C", "C", "C", "C", "C", "C", "C", "C", "C", "C", "C", "C", "C", "C", "C", "C", "C", "C", "C", "C", "C", "C", "C", "C", "C", "C", "C", "C", "C", "C", "C", "C", "C", "C", "C", "C", "C", "C", "C", "C", "C", "C", "C", "C", "C", "C", "C", "Nb", "Nb", "Nb", "Nb", "Ir", "Ir", "Ir", "Nb", "Ir", "Nb", "Ir", "Nb", "Nb", "Nb", "Nb", "Ir", "Ir", "Ir", "Nb", "Nb", "Nb", "Ir", "Ir", "Ir"], "cartesian_positions_angstrom": [[4.344, 7.42, -12.841], [1.824, 3.062, -12.749], [1.764, 0.175, -12.787], [4.282, 4.503, -12.81], [4.256, 1.593, -12.794], [1.806, 5.936, -12.7], [5.061, 3.004, -10.678], [4.942, 0.188, -10.67], [2.476, 7.472, -10.66], [2.458, 1.605, -10.378], [2.51, 4.403, -10.364], [0.015, 5.924, -10.27], [5.025, 2.913, -8.512], [3.804, 0.701, -8.509], [1.26, 0.724, -8.494], [3.769, 5.084, -8.459], [1.275, 5.091, -8.457], [2.51, 2.926, -8.465], [2.514, 7.263, -8.459], [5.036, 7.258, -8.446], [2.53, 1.454, -8.028], [5.037, 1.459, -8.021], [1.263, 7.994, -7.991], [3.775, 7.978, -7.984], [5.037, 5.806, -7.969], [3.781, 3.628, -7.977], [1.244, 3.632, -7.982], [2.526, 5.826, -7.957], [0.006, 1.452, -6.436], [2.527, 1.454, -6.428], [1.256, 3.625, -6.419], [1.263, 7.993, -6.421], [3.779, 3.637, -6.416], [3.782, 8.002, -6.418], [2.521, 5.814, -6.406], [5.041, 5.804, -6.406], [1.261, 2.172, -5.915], [3.786, 2.181, -5.925], [2.52, 0.002, -5.918], [5.044, 0.001, -5.916], [3.782, 6.543, -5.913], [2.515, 4.359, -5.909], [1.262, 6.539, -5.904], [0.005, 4.351, -5.902], [1.264, 2.177, -4.364], [3.779, 2.174, -4.374], [2.522, 0.001, -4.37], [5.038, -0.001, -4.371], [2.519, 4.36, -4.367], [3.78, 6.541, -4.369], [1.261, 6.543, -4.363], [0.001, 4.359, -4.361], [3.778, 5.087, -3.851], [1.261, 5.088, -3.852], [0.002, 7.266, -3.851], [3.781, 0.724, -3.853], [2.522, 7.268, -3.854], [1.262, 0.723, -3.855], [0.0, 2.903, -3.856], [2.524, 2.907, -3.856], [3.777, 5.088, -2.313], [1.259, 5.088, -2.313], [0.0, 7.268, -2.313], [3.777, 0.727, -2.313], [2.518, 7.268, -2.313], [1.259, 0.727, -2.313], [0.0, 2.907, -2.313], [2.518, 2.907, -2.313], [0.0, 5.814, -1.799], [2.518, 5.814, -1.799], [1.259, 7.995, -1.799], [0.0, 1.454, -1.799], [3.777, 7.995, -1.799], [2.518, 1.454, -1.799], [1.259, 3.634, -1.799], [3.777, 3.634, -1.799], [0.0, 5.814, -0.257], [2.518, 5.814, -0.257], [1.259, 7.995, -0.257], [0.0, 1.454, -0.257], [3.777, 7.995, -0.257], [2.518, 1.454, -0.257], [1.259, 3.634, -0.257], [3.777, 3.634, -0.257], [1.259, 6.541, 0.257], [3.777, 6.541, 0.257], [2.518, 8.722, 0.257], [1.259, 2.18, 0.257], [0.0, 0.0, 0.257], [3.777, 2.18, 0.257], [2.518, 4.361, 0.257], [0.0, 4.361, 0.257], [1.259, 6.541, 1.799], [3.777, 6.541, 1.799], [2.518, 8.722, 1.799], [1.259, 2.18, 1.799], [0.0, 0.0, 1.799], [3.777, 2.18, 1.799], [2.518, 4.361, 1.799], [0.0, 4.361, 1.799], [2.518, 7.268, 2.313], [0.0, 7.268, 2.313], [3.777, 0.727, 2.313], [2.518, 2.907, 2.313], [1.259, 0.727, 2.313], [0.0, 2.907, 2.313], [3.777, 5.088, 2.313], [1.259, 5.088, 2.313], [2.527, 7.272, 3.852], [0.004, 7.266, 3.853], [3.779, 0.727, 3.856], [2.522, 2.905, 3.855], [1.263, 0.725, 3.854], [-0.003, 2.902, 3.855], [3.78, 5.088, 3.855], [1.262, 5.086, 3.85], [3.786, 7.997, 4.368], [5.039, 1.451, 4.371], [5.042, 5.812, 4.365], [2.518, 5.816, 4.362], [3.778, 3.633, 4.367], [1.259, 3.629, 4.361], [2.518, 1.454, 4.37], [1.264, 7.994, 4.365], [3.791, 7.992, 5.907], [0.003, 5.81, 5.907], [3.782, 3.632, 5.915], [2.518, 5.803, 5.904], [1.261, 7.992, 5.908], [5.037, 1.459, 5.921], [1.256, 3.626, 5.909], [2.514, 1.446, 5.921], [3.777, 6.536, 6.401], [2.517, 4.348, 6.417], [2.525, -0.01, 6.408], [1.264, 6.54, 6.407], [5.039, 4.357, 6.423], [5.047, 0.006, 6.415], [3.77, 2.18, 6.42], [1.26, 2.176, 6.435], [3.775, 6.517, 7.954], [2.519, -0.007, 7.97], [0.02, 8.717, 7.976], [2.522, 4.362, 7.985], [1.258, 6.541, 7.973], [5.035, 4.36, 7.993], [1.259, 2.164, 8.02], [3.772, 2.172, 8.024], [3.78, 5.08, 8.457], [1.265, 5.091, 8.444], [5.019, 7.258, 8.455], [2.533, 7.258, 8.455], [3.787, 0.699, 8.461], [5.037, 2.903, 8.488], [1.278, 0.708, 8.507], [2.494, 2.917, 8.507], [1.249, 6.42, 10.27], [3.789, 7.95, 10.361], [3.852, 2.025, 10.372], [3.818, 4.878, 10.656], [1.372, 3.436, 10.675], [1.244, 0.617, 10.68], [4.506, 6.406, 12.7], [2.053, 2.03, 12.795], [4.543, 3.452, 12.784], [2.025, 7.848, 12.816], [4.484, 0.561, 12.752], [1.964, 4.927, 12.846], [5.178, 2.012, 15.03], [5.16, 4.949, 15.02], [5.172, 7.834, 15.024], [2.667, 0.556, 15.048], [2.682, 3.472, 15.051], [2.682, 6.387, 15.046], [3.382, 2.03, 17.28], [3.387, 4.929, 17.286], [3.399, 7.813, 17.292], [0.845, 0.564, 17.26], [0.859, 3.481, 17.264], [0.845, 6.373, 17.264]]}, "structure_relaxed_in_r2scan": {"lattice_angstrom": [[5.035, 0.0, 0.0], [0.0, 8.722, 0.0], [2.294, 0.71, 32.282]], "species": ["Nb", "Ir", "Ir", "Nb", "Nb", "Ir", "Ir", "Ir", "Nb", "Nb", "Nb", "Nb", "C", "C", "C", "C", "C", "C", "C", "C", "C", "C", "C", "C", "C", "C", "C", "C", "C", "C", "C", "C", "C", "C", "C", "C", "C", "C", "C", "C", "C", "C", "C", "C", "C", "C", "C", "C", "C", "C", "C", "C", "C", "C", "C", "C", "C", "C", "C", "C", "C", "C", "C", "C", "C", "C", "C", "C", "C", "C", "C", "C", "C", "C", "C", "C", "C", "C", "C", "C", "C", "C", "C", "C", "C", "C", "C", "C", "C", "C", "C", "C", "C", "C", "C", "C", "C", "C", "C", "C", "C", "C", "C", "C", "C", "C", "C", "C", "C", "C", "C", "C", "C", "C", "C", "C", "C", "C", "C", "C", "C", "C", "C", "C", "C", "C", "C", "C", "C", "C", "C", "C", "C", "C", "C", "C", "C", "C", "C", "C", "C", "C", "C", "C", "C", "C", "C", "C", "C", "C", "C", "C", "C", "C", "C", "C", "Nb", "Nb", "Nb", "Nb", "Ir", "Ir", "Ir", "Nb", "Ir", "Nb", "Ir", "Nb", "Nb", "Nb", "Nb", "Ir", "Ir", "Ir", "Nb", "Nb", "Nb", "Ir", "Ir", "Ir"], "cartesian_positions_angstrom": [[4.502, 7.263, -12.857], [1.921, 2.941, -12.748], [1.826, 0.042, -12.736], [4.36, 4.302, -12.818], [4.379, 1.374, -12.752], [1.936, 5.823, -12.682], [5.086, 2.891, -10.677], [5.079, 0.05, -10.388], [2.653, 7.426, -10.675], [2.487, 1.61, -10.429], [2.477, 4.32, -10.372], [0.033, 5.734, -10.347], [5.027, 2.908, -8.489], [3.816, 0.7, -8.498], [1.227, 0.708, -8.49], [3.763, 5.077, -8.483], [1.279, 5.086, -8.47], [2.519, 2.926, -8.478], [2.508, 7.273, -8.454], [5.03, 7.303, -8.482], [2.519, 1.452, -8.046], [5.035, 1.464, -7.981], [1.264, 7.992, -7.965], [3.768, 7.991, -7.961], [5.035, 5.813, -8.018], [3.784, 3.629, -7.977], [1.248, 3.63, -7.983], [2.519, 5.828, -7.971], [0.0, 1.452, -6.422], [2.521, 1.447, -6.434], [1.256, 3.635, -6.42], [1.255, 7.999, -6.413], [3.774, 3.633, -6.419], [3.778, 7.999, -6.41], [2.52, 5.817, -6.413], [5.034, 5.821, -6.423], [1.258, 2.18, -5.926], [3.78, 2.18, -5.921], [2.518, -0.0, -5.912], [5.035, 0.001, -5.899], [3.777, 6.546, -5.911], [2.516, 4.363, -5.911], [1.259, 6.545, -5.914], [-0.003, 4.36, -5.921], [1.265, 2.178, -4.373], [3.774, 2.177, -4.37], [2.519, 0.004, -4.366], [5.038, -0.002, -4.361], [2.518, 4.363, -4.367], [3.777, 6.54, -4.365], [1.26, 6.539, -4.367], [-0.0, 4.358, -4.371], [3.78, 5.087, -3.854], [1.255, 5.086, -3.856], [0.002, 7.263, -3.853], [3.779, 0.727, -3.854], [2.518, 7.27, -3.857], [1.26, 0.728, -3.853], [0.002, 2.903, -3.861], [2.52, 2.909, -3.857], [3.777, 5.088, -2.313], [1.259, 5.088, -2.313], [0.0, 7.268, -2.313], [3.777, 0.727, -2.313], [2.518, 7.268, -2.313], [1.259, 0.727, -2.313], [0.0, 2.907, -2.313], [2.518, 2.907, -2.313], [0.0, 5.814, -1.799], [2.518, 5.814, -1.799], [1.259, 7.995, -1.799], [0.0, 1.454, -1.799], [3.777, 7.995, -1.799], [2.518, 1.454, -1.799], [1.259, 3.634, -1.799], [3.777, 3.634, -1.799], [0.0, 5.814, -0.257], [2.518, 5.814, -0.257], [1.259, 7.995, -0.257], [0.0, 1.454, -0.257], [3.777, 7.995, -0.257], [2.518, 1.454, -0.257], [1.259, 3.634, -0.257], [3.777, 3.634, -0.257], [1.259, 6.541, 0.257], [3.777, 6.541, 0.257], [2.518, 8.722, 0.257], [1.259, 2.18, 0.257], [0.0, 0.0, 0.257], [3.777, 2.18, 0.257], [2.518, 4.361, 0.257], [0.0, 4.361, 0.257], [1.259, 6.541, 1.799], [3.777, 6.541, 1.799], [2.518, 8.722, 1.799], [1.259, 2.18, 1.799], [0.0, 0.0, 1.799], [3.777, 2.18, 1.799], [2.518, 4.361, 1.799], [0.0, 4.361, 1.799], [2.518, 7.268, 2.313], [0.0, 7.268, 2.313], [3.777, 0.727, 2.313], [2.518, 2.907, 2.313], [1.259, 0.727, 2.313], [0.0, 2.907, 2.313], [3.777, 5.088, 2.313], [1.259, 5.088, 2.313], [2.52, 7.264, 3.855], [0.007, 7.27, 3.854], [3.781, 0.721, 3.856], [2.518, 2.902, 3.854], [1.261, 0.727, 3.861], [0.004, 2.905, 3.853], [3.782, 5.086, 3.857], [1.259, 5.091, 3.854], [3.78, 7.99, 4.37], [5.034, 1.454, 4.372], [5.038, 5.819, 4.368], [2.52, 5.812, 4.368], [3.778, 3.628, 4.361], [1.262, 3.634, 4.36], [2.525, 1.451, 4.37], [1.265, 7.994, 4.371], [3.779, 7.999, 5.914], [0.002, 5.811, 5.916], [3.778, 3.635, 5.908], [2.522, 5.811, 5.914], [1.262, 7.999, 5.921], [5.041, 1.457, 5.924], [1.259, 3.639, 5.898], [2.514, 1.462, 5.922], [3.778, 6.544, 6.413], [2.519, 4.357, 6.41], [2.519, 0.008, 6.418], [1.263, 6.537, 6.423], [5.038, 4.357, 6.414], [5.04, 0.003, 6.422], [3.777, 2.189, 6.434], [1.259, 2.19, 6.425], [3.773, 6.527, 7.971], [2.509, 0.002, 7.976], [0.01, 8.724, 7.984], [2.526, 4.364, 7.961], [1.258, 6.541, 8.017], [5.03, 4.363, 7.967], [1.259, 2.168, 7.983], [3.773, 2.18, 8.045], [3.785, 5.081, 8.454], [1.264, 5.052, 8.484], [5.014, 7.268, 8.469], [2.529, 7.277, 8.483], [3.773, 0.707, 8.476], [5.066, 2.924, 8.489], [1.266, 0.724, 8.489], [2.476, 2.933, 8.498], [1.225, 6.619, 10.347], [3.817, 8.033, 10.371], [3.807, 2.021, 10.429], [3.639, 4.926, 10.675], [1.214, 3.578, 10.389], [1.207, 0.74, 10.677], [4.356, 6.527, 12.681], [1.912, 2.255, 12.752], [4.464, 3.585, 12.736], [1.934, 8.047, 12.816], [4.372, 0.687, 12.748], [1.788, 5.087, 12.856], [5.141, 2.132, 15.018], [5.14, 5.049, 15.029], [5.127, 7.96, 15.039], [2.616, 0.723, 15.011], [2.662, 3.618, 14.996], [2.642, 6.528, 15.015], [3.442, 2.203, 17.266], [3.459, 5.096, 17.243], [3.444, 8.008, 17.254], [0.888, 0.717, 17.284], [0.933, 3.612, 17.269], [0.909, 6.529, 17.266]]}}, {"contact_face": "(100)", "contact_strains_percent": [5.2, -5.8], "area_angstrom2": 43.9, "formula": "C162Ir16Nb20", "electron_barrier_eV": 3.99, "hole_barrier_eV": 1.31, "interface_energy_J_per_m2": 3.38, "k_mesh": [6, 4, 1], "largest_force_eV_per_angstrom": 0.241, "relaxation_settled": true, "thickest_mixed_layer_angstrom": 0.0, "contact_atoms": 36, "contact_atoms_over_3.6_angstrom_from_the_semiconductors": 24, "structure_from_the_learned_potential": {"lattice_angstrom": [[-5.035, 0.0, 0.0], [2.518, -8.722, 0.0], [1.712, -1.27, 34.477]], "species": ["Nb", "Nb", "Nb", "Nb", "Ir", "Ir", "Ir", "Ir", "Nb", "Nb", "Nb", "Nb", "C", "C", "C", "C", "C", "C", "C", "C", "C", "C", "C", "C", "C", "C", "C", "C", "C", "C", "C", "C", "C", "C", "C", "C", "C", "C", "C", "C", "C", "C", "C", "C", "C", "C", "C", "C", "C", "C", "C", "C", "C", "C", "C", "C", "C", "C", "C", "C", "C", "C", "C", "C", "C", "C", "C", "C", "C", "C", "C", "C", "C", "C", "C", "C", "C", "C", "C", "C", "C", "C", "C", "C", "C", "C", "C", "C", "C", "C", "C", "C", "C", "C", "C", "C", "C", "C", "C", "C", "C", "C", "C", "C", "C", "C", "C", "C", "C", "C", "C", "C", "C", "C", "C", "C", "C", "C", "C", "C", "C", "C", "C", "C", "C", "C", "C", "C", "C", "C", "C", "C", "C", "C", "C", "C", "C", "C", "C", "C", "C", "C", "C", "C", "C", "C", "C", "C", "C", "C", "C", "C", "C", "C", "C", "C", "C", "C", "C", "C", "C", "C", "C", "C", "C", "C", "C", "C", "C", "C", "C", "C", "C", "C", "Nb", "Nb", "Nb", "Nb", "Ir", "Ir", "Ir", "Ir", "Nb", "Nb", "Nb", "Nb", "Ir", "Ir", "Ir", "Ir", "Nb", "Nb", "Nb", "Nb", "Ir", "Ir", "Ir", "Ir"], "cartesian_positions_angstrom": [[1.241, -6.948, -13.375], [-4.235, -0.507, -13.363], [-2.348, -2.634, -13.282], [-0.641, -4.796, -13.278], [-1.348, -7.083, -11.896], [-1.625, -0.367, -11.844], [-3.167, -4.782, -11.813], [0.176, -2.668, -11.754], [-2.167, -2.529, -10.405], [-0.798, -4.982, -10.373], [1.241, -6.984, -10.325], [-4.025, -0.43, -10.268], [1.042, -3.766, -10.128], [-3.808, -3.653, -8.558], [-2.507, -5.838, -8.513], [-1.265, -3.623, -8.508], [-0.007, -1.431, -8.476], [0.021, -5.84, -8.473], [-2.547, -1.428, -8.476], [1.274, -8.002, -8.421], [-1.255, -8.005, -8.42], [-0.009, -2.89, -8.023], [-2.538, -2.908, -8.019], [-1.265, -5.097, -8.016], [1.27, -5.11, -8.007], [-1.264, -0.72, -7.997], [0.008, -7.282, -7.97], [-2.503, -7.27, -7.953], [-3.79, -0.732, -7.945], [0.008, -2.908, -6.442], [-2.526, -2.909, -6.44], [1.266, -5.084, -6.439], [-1.253, -5.086, -6.434], [-1.265, -0.722, -6.421], [0.006, -7.258, -6.409], [-2.512, -7.257, -6.4], [-3.786, -0.727, -6.394], [-1.257, -2.181, -5.935], [-2.516, -4.36, -5.927], [0.003, -4.36, -5.927], [-3.778, -2.184, -5.918], [-1.253, -6.533, -5.908], [1.266, -6.535, -5.902], [2.512, -8.715, -5.905], [-0.004, -8.714, -5.91], [-1.256, -2.184, -4.379], [0.001, -4.36, -4.376], [-2.512, -4.359, -4.376], [-3.773, -2.185, -4.375], [2.517, -8.723, -4.371], [1.264, -6.533, -4.361], [-0.004, -8.721, -4.371], [-1.255, -6.535, -4.368], [0.004, -1.455, -3.858], [1.259, -7.994, -3.854], [0.002, -5.81, -3.852], [-2.515, -1.455, -3.858], [-1.262, -7.991, -3.85], [-2.513, -5.809, -3.85], [-3.775, -3.636, -3.86], [-1.255, -3.634, -3.86], [0.0, -1.454, -2.313], [1.259, -7.995, -2.313], [0.0, -5.814, -2.313], [-2.518, -1.454, -2.313], [-1.259, -7.995, -2.313], [-2.518, -5.814, -2.313], [-3.777, -3.634, -2.313], [-1.259, -3.634, -2.313], [-3.777, -0.727, -1.799], [-2.518, -7.268, -1.799], [1.259, -5.088, -1.799], [-1.259, -0.727, -1.799], [0.0, -7.268, -1.799], [-1.259, -5.088, -1.799], [-2.518, -2.907, -1.799], [0.0, -2.907, -1.799], [-3.777, -0.727, -0.257], [-2.518, -7.268, -0.257], [1.259, -5.088, -0.257], [-1.259, -0.727, -0.257], [0.0, -7.268, -0.257], [-1.259, -5.088, -0.257], [-2.518, -2.907, -0.257], [0.0, -2.907, -0.257], [-2.518, 0.0, 0.257], [-1.259, -6.541, 0.257], [-2.518, -4.361, 0.257], [0.0, 0.0, 0.257], [1.259, -6.541, 0.257], [0.0, -4.361, 0.257], [-1.259, -2.18, 0.257], [-3.777, -2.18, 0.257], [-2.518, 0.0, 1.799], [-1.259, -6.541, 1.799], [-2.518, -4.361, 1.799], [0.0, 0.0, 1.799], [1.259, -6.541, 1.799], [0.0, -4.361, 1.799], [-1.259, -2.18, 1.799], [-3.777, -2.18, 1.799], [1.259, -7.995, 2.313], [0.0, -5.814, 2.313], [-1.259, -3.634, 2.313], [-1.259, -7.995, 2.313], [-2.518, -5.814, 2.313], [-3.777, -3.634, 2.313], [0.0, -1.454, 2.313], [-2.518, -1.454, 2.313], [1.26, -7.995, 3.855], [0.003, -5.808, 3.85], [-1.254, -3.632, 3.853], [-1.258, -7.993, 3.854], [-2.513, -5.81, 3.854], [-3.775, -3.634, 3.856], [0.002, -1.455, 3.856], [-2.515, -1.455, 3.856], [-2.514, -2.908, 4.365], [0.001, -7.263, 4.358], [-2.518, -7.265, 4.358], [-3.775, -0.727, 4.363], [0.003, -2.906, 4.365], [-1.256, -0.727, 4.361], [1.262, -5.09, 4.364], [-1.254, -5.085, 4.357], [0.002, -7.27, 5.894], [-2.518, -2.903, 5.904], [-2.513, -7.269, 5.898], [0.007, -2.904, 5.9], [1.264, -5.09, 5.9], [-1.261, -0.718, 5.903], [-1.251, -5.082, 5.892], [-3.776, -0.73, 5.907], [-1.254, -6.539, 6.4], [0.009, -4.357, 6.406], [-2.512, -4.36, 6.404], [1.26, -6.55, 6.41], [-2.523, 0.005, 6.419], [-1.252, -2.174, 6.407], [0.002, 0.0, 6.419], [-3.775, -2.179, 6.422], [0.013, -4.359, 7.944], [-2.508, -4.355, 7.943], [-1.262, -6.539, 7.942], [1.261, -6.54, 7.955], [-1.251, -2.168, 7.959], [-2.518, 0.007, 7.974], [0.0, 0.001, 7.97], [-3.77, -2.18, 7.974], [-1.246, -3.628, 8.435], [-0.003, -5.82, 8.442], [-2.514, -5.808, 8.439], [-3.762, -3.633, 8.469], [-1.266, -7.986, 8.469], [1.257, -7.994, 8.477], [-2.511, -1.448, 8.481], [0.007, -1.45, 8.481], [-1.24, -3.619, 9.985], [-0.011, -5.807, 9.991], [-2.524, -5.793, 9.997], [-3.766, -3.636, 10.042], [1.244, -7.974, 10.039], [-1.262, -7.964, 10.055], [-2.497, -1.443, 10.057], [0.011, -1.454, 10.06], [-1.261, -5.071, 10.45], [1.245, -5.082, 10.458], [0.013, -2.916, 10.514], [-2.553, -7.232, 10.514], [-2.484, -2.919, 10.514], [-3.766, -0.722, 10.54], [-0.008, -7.239, 10.547], [-1.23, -0.704, 10.6], [-1.047, -0.576, 12.17], [-1.004, -3.927, 12.304], [1.279, -6.098, 12.367], [-1.731, -8.102, 12.413], [-2.87, -1.832, 12.45], [-0.195, -1.687, 13.796], [0.628, -8.294, 13.859], [-3.443, -3.987, 13.883], [-1.198, -5.991, 13.939], [-1.897, -8.274, 15.322], [-2.709, -1.717, 15.325], [-0.829, -3.842, 15.402], [1.248, -6.125, 15.418], [-0.128, -1.732, 16.754], [0.559, -8.252, 16.761], [-3.292, -3.919, 16.827], [-1.32, -6.062, 16.836], [-2.614, -1.727, 18.181], [-1.988, -8.256, 18.18], [-0.733, -3.892, 18.336], [1.159, -6.086, 18.342], [-0.056, -1.706, 19.693], [0.489, -8.283, 19.688], [-3.219, -3.89, 19.766], [-1.386, -6.091, 19.762]]}, "structure_relaxed_in_r2scan": {"lattice_angstrom": [[-5.035, 0.0, 0.0], [2.518, -8.722, 0.0], [1.398, -1.321, 34.589]], "species": ["Nb", "Nb", "Nb", "Nb", "Ir", "Ir", "Ir", "Ir", "Nb", "Nb", "Nb", "Nb", "C", "C", "C", "C", "C", "C", "C", "C", "C", "C", "C", "C", "C", "C", "C", "C", "C", "C", "C", "C", "C", "C", "C", "C", "C", "C", "C", "C", "C", "C", "C", "C", "C", "C", "C", "C", "C", "C", "C", "C", "C", "C", "C", "C", "C", "C", "C", "C", "C", "C", "C", "C", "C", "C", "C", "C", "C", "C", "C", "C", "C", "C", "C", "C", "C", "C", "C", "C", "C", "C", "C", "C", "C", "C", "C", "C", "C", "C", "C", "C", "C", "C", "C", "C", "C", "C", "C", "C", "C", "C", "C", "C", "C", "C", "C", "C", "C", "C", "C", "C", "C", "C", "C", "C", "C", "C", "C", "C", "C", "C", "C", "C", "C", "C", "C", "C", "C", "C", "C", "C", "C", "C", "C", "C", "C", "C", "C", "C", "C", "C", "C", "C", "C", "C", "C", "C", "C", "C", "C", "C", "C", "C", "C", "C", "C", "C", "C", "C", "C", "C", "C", "C", "C", "C", "C", "C", "C", "C", "C", "C", "C", "C", "Nb", "Nb", "Nb", "Nb", "Ir", "Ir", "Ir", "Ir", "Nb", "Nb", "Nb", "Nb", "Ir", "Ir", "Ir", "Ir", "Nb", "Nb", "Nb", "Nb", "Ir", "Ir", "Ir", "Ir"], "cartesian_positions_angstrom": [[1.275, -6.884, -13.43], [-3.878, -0.533, -13.428], [-2.095, -2.604, -13.279], [-0.545, -4.784, -13.272], [-1.382, -7.138, -11.918], [-1.196, -0.253, -11.884], [-3.069, -4.775, -11.842], [0.418, -2.614, -11.815], [-2.0, -2.468, -10.508], [-0.654, -4.938, -10.486], [1.519, -6.96, -10.28], [-3.891, -0.487, -10.268], [1.182, -3.711, -10.148], [-3.779, -3.644, -8.558], [-2.5, -5.834, -8.486], [-1.251, -3.632, -8.528], [-0.003, -1.435, -8.488], [0.034, -5.832, -8.494], [-2.526, -1.445, -8.487], [1.246, -8.002, -8.408], [-1.268, -8.0, -8.407], [0.002, -2.901, -8.032], [-2.523, -2.915, -8.012], [-1.248, -5.099, -8.024], [1.279, -5.096, -8.002], [-1.26, -0.723, -8.008], [-0.005, -7.278, -7.976], [-2.511, -7.272, -7.957], [-3.785, -0.729, -7.95], [0.014, -2.91, -6.448], [-2.513, -2.914, -6.438], [1.274, -5.081, -6.432], [-1.24, -5.089, -6.435], [-1.259, -0.732, -6.422], [0.0, -7.262, -6.405], [-2.517, -7.258, -6.391], [-3.775, -0.73, -6.397], [-1.252, -2.187, -5.933], [-2.502, -4.364, -5.929], [0.012, -4.359, -5.927], [-3.77, -2.185, -5.921], [-1.253, -6.537, -5.906], [1.261, -6.533, -5.905], [2.514, -8.719, -5.912], [0.004, -8.72, -5.911], [-1.254, -2.184, -4.378], [0.006, -4.356, -4.372], [-2.51, -4.36, -4.376], [-3.774, -2.181, -4.37], [2.517, -8.723, -4.366], [1.259, -6.54, -4.359], [0.001, -8.728, -4.366], [-1.257, -6.539, -4.359], [-0.0, -1.454, -3.858], [1.258, -7.999, -3.855], [0.001, -5.809, -3.856], [-2.512, -1.46, -3.857], [-1.257, -7.998, -3.855], [-2.516, -5.812, -3.855], [-3.77, -3.632, -3.859], [-1.256, -3.633, -3.86], [0.0, -1.454, -2.313], [1.259, -7.995, -2.313], [0.0, -5.814, -2.313], [-2.518, -1.454, -2.313], [-1.259, -7.995, -2.313], [-2.518, -5.814, -2.313], [-3.777, -3.634, -2.313], [-1.259, -3.634, -2.313], [-3.777, -0.727, -1.799], [-2.518, -7.268, -1.799], [1.259, -5.088, -1.799], [-1.259, -0.727, -1.799], [0.0, -7.268, -1.799], [-1.259, -5.088, -1.799], [-2.518, -2.907, -1.799], [0.0, -2.907, -1.799], [-3.777, -0.727, -0.257], [-2.518, -7.268, -0.257], [1.259, -5.088, -0.257], [-1.259, -0.727, -0.257], [0.0, -7.268, -0.257], [-1.259, -5.088, -0.257], [-2.518, -2.907, -0.257], [0.0, -2.907, -0.257], [-2.518, 0.0, 0.257], [-1.259, -6.541, 0.257], [-2.518, -4.361, 0.257], [0.0, 0.0, 0.257], [1.259, -6.541, 0.257], [0.0, -4.361, 0.257], [-1.259, -2.18, 0.257], [-3.777, -2.18, 0.257], [-2.518, 0.0, 1.799], [-1.259, -6.541, 1.799], [-2.518, -4.361, 1.799], [0.0, 0.0, 1.799], [1.259, -6.541, 1.799], [0.0, -4.361, 1.799], [-1.259, -2.18, 1.799], [-3.777, -2.18, 1.799], [1.259, -7.995, 2.313], [0.0, -5.814, 2.313], [-1.259, -3.634, 2.313], [-1.259, -7.995, 2.313], [-2.518, -5.814, 2.313], [-3.777, -3.634, 2.313], [0.0, -1.454, 2.313], [-2.518, -1.454, 2.313], [1.261, -8.002, 3.856], [0.003, -5.82, 3.856], [-1.259, -3.637, 3.857], [-1.259, -7.996, 3.855], [-2.517, -5.819, 3.856], [-3.78, -3.634, 3.855], [-0.001, -1.45, 3.857], [-2.52, -1.455, 3.858], [-2.52, -2.91, 4.366], [0.002, -7.275, 4.368], [-2.518, -7.273, 4.37], [-3.778, -0.726, 4.372], [-0.002, -2.904, 4.366], [-1.263, -0.731, 4.375], [1.261, -5.089, 4.364], [-1.258, -5.092, 4.362], [-0.003, -7.271, 5.912], [-2.522, -2.914, 5.911], [-2.52, -7.27, 5.913], [-0.004, -2.91, 5.912], [1.259, -5.092, 5.908], [-1.264, -0.73, 5.92], [-1.259, -5.09, 5.905], [-3.784, -0.734, 5.918], [-1.261, -6.545, 6.418], [0.001, -4.365, 6.418], [-2.518, -4.366, 6.419], [1.257, -6.547, 6.423], [-2.528, -0.003, 6.426], [-1.266, -2.183, 6.422], [-0.006, -0.002, 6.43], [-3.781, -2.186, 6.43], [0.003, -4.36, 7.965], [-2.519, -4.361, 7.965], [-1.262, -6.552, 7.964], [1.258, -6.551, 7.968], [-1.261, -2.173, 7.972], [-2.525, -0.004, 7.979], [-0.01, -0.006, 7.986], [-3.781, -2.177, 7.986], [-1.26, -3.627, 8.45], [-0.001, -5.823, 8.446], [-2.514, -5.821, 8.455], [-3.774, -3.631, 8.477], [-1.269, -8.002, 8.49], [1.245, -8.005, 8.49], [-2.519, -1.451, 8.496], [-0.009, -1.455, 8.507], [-1.251, -3.633, 10.003], [-0.008, -5.81, 10.011], [-2.513, -5.801, 10.028], [-3.777, -3.64, 10.063], [1.238, -7.98, 10.061], [-1.271, -7.982, 10.08], [-2.514, -1.446, 10.071], [-0.005, -1.462, 10.092], [-1.251, -5.083, 10.46], [1.269, -5.082, 10.461], [0.002, -2.927, 10.541], [-2.552, -7.246, 10.548], [-2.51, -2.917, 10.539], [-3.786, -0.728, 10.583], [-0.02, -7.246, 10.544], [-1.257, -0.712, 10.611], [-1.166, -0.641, 12.202], [-1.132, -3.875, 12.322], [1.028, -6.123, 12.337], [-1.842, -8.142, 12.535], [-3.016, -1.889, 12.562], [-0.396, -1.744, 13.866], [0.574, -8.304, 13.898], [-3.817, -4.106, 13.937], [-1.11, -5.942, 13.973], [-1.947, -8.295, 15.324], [-2.913, -1.754, 15.335], [-1.13, -3.825, 15.484], [1.269, -6.195, 15.484], [-0.292, -1.777, 16.813], [0.477, -8.26, 16.822], [-3.568, -4.009, 16.906], [-1.311, -6.032, 16.893], [-2.726, -1.801, 18.133], [-2.101, -8.254, 18.102], [-0.877, -3.88, 18.512], [1.018, -6.15, 18.54], [-0.036, -1.672, 19.739], [0.227, -8.371, 19.752], [-3.312, -3.904, 19.831], [-1.561, -6.142, 19.822]]}}, {"contact_face": "(100)", "contact_strains_percent": [4.6, -5.2], "area_angstrom2": 54.9, "formula": "C202Ir20Nb25", "electron_barrier_eV": 3.96, "hole_barrier_eV": 1.34, "interface_energy_J_per_m2": 3.51, "k_mesh": [6, 4, 1], "largest_force_eV_per_angstrom": 0.185, "relaxation_settled": true, "thickest_mixed_layer_angstrom": 0.0, "contact_atoms": 45, "contact_atoms_over_3.6_angstrom_from_the_semiconductors": 29, "structure_from_the_learned_potential": {"lattice_angstrom": [[-5.035, 0.0, 0.0], [-1.259, -10.902, 0.0], [1.41, 0.898, 34.38]], "species": ["Nb", "Nb", "Nb", "Nb", "Nb", "Ir", "Ir", "Ir", "Ir", "Ir", "Nb", "Nb", "Nb", "Nb", "Nb", "C", "C", "C", "C", "C", "C", "C", "C", "C", "C", "C", "C", "C", "C", "C", "C", "C", "C", "C", "C", "C", "C", "C", "C", "C", "C", "C", "C", "C", "C", "C", "C", "C", "C", "C", "C", "C", "C", "C", "C", "C", "C", "C", "C", "C", "C", "C", "C", "C", "C", "C", "C", "C", "C", "C", "C", "C", "C", "C", "C", "C", "C", "C", "C", "C", "C", "C", "C", "C", "C", "C", "C", "C", "C", "C", "C", "C", "C", "C", "C", "C", "C", "C", "C", "C", "C", "C", "C", "C", "C", "C", "C", "C", "C", "C", "C", "C", "C", "C", "C", "C", "C", "C", "C", "C", "C", "C", "C", "C", "C", "C", "C", "C", "C", "C", "C", "C", "C", "C", "C", "C", "C", "C", "C", "C", "C", "C", "C", "C", "C", "C", "C", "C", "C", "C", "C", "C", "C", "C", "C", "C", "C", "C", "C", "C", "C", "C", "C", "C", "C", "C", "C", "C", "C", "C", "C", "C", "C", "C", "C", "C", "C", "C", "C", "C", "C", "C", "C", "C", "C", "C", "C", "C", "C", "C", "C", "C", "C", "C", "C", "C", "C", "C", "C", "C", "C", "C", "C", "C", "C", "C", "C", "C", "C", "C", "C", "C", "C", "C", "C", "C", "C", "Nb", "Nb", "Nb", "Nb", "Nb", "Ir", "Ir", "Ir", "Ir", "Ir", "Nb", "Nb", "Nb", "Nb", "Nb", "Ir", "Ir", "Ir", "Ir", "Ir", "Nb", "Nb", "Nb", "Nb", "Nb", "Ir", "Ir", "Ir", "Ir", "Ir"], "cartesian_positions_angstrom": [[-4.295, -5.534, -15.358], [-5.688, -9.903, -15.346], [-0.896, -3.336, -15.329], [-2.507, -7.704, -15.353], [-2.645, -1.18, -15.313], [-5.078, -7.768, -13.908], [-5.13, -1.145, -13.865], [-3.122, -9.877, -13.826], [-1.783, -5.5, -13.84], [-3.428, -3.407, -13.81], [-4.459, -5.702, -12.439], [-0.736, -3.254, -12.448], [-2.569, -1.249, -12.356], [-2.458, -7.732, -12.383], [-5.408, -9.916, -12.3], [-2.62, -4.467, -12.172], [-2.525, -4.387, -10.603], [-3.778, -2.162, -10.546], [-5.027, -4.368, -10.555], [-1.278, -2.156, -10.529], [-3.745, -6.572, -10.516], [-1.251, -6.58, -10.543], [-1.27, -10.882, -10.478], [-3.821, -10.893, -10.486], [-2.502, -8.737, -10.459], [-5.033, -8.742, -10.458], [-3.779, -3.628, -10.075], [-5.039, -5.838, -10.062], [-5.037, -1.435, -10.062], [-1.266, -3.641, -10.066], [-2.534, -10.179, -10.032], [-2.497, -5.84, -10.038], [-3.767, -8.016, -10.012], [-2.542, -1.453, -10.009], [-1.239, -8.006, -9.988], [-5.049, -10.178, -9.963], [-3.763, -3.637, -8.498], [-1.254, -3.632, -8.493], [-5.026, -5.827, -8.472], [-2.502, -5.815, -8.477], [-5.036, -1.443, -8.473], [-2.524, -10.171, -8.451], [-3.772, -7.994, -8.445], [-2.519, -1.448, -8.449], [-1.258, -7.991, -8.436], [-5.039, -10.171, -8.419], [-3.77, -5.089, -7.981], [-2.516, -2.909, -7.97], [-1.248, -5.083, -7.973], [-5.028, -2.901, -7.985], [-1.258, -0.722, -7.954], [-5.029, -7.274, -7.947], [-3.78, -0.726, -7.941], [-2.515, -7.267, -7.95], [-3.773, -9.443, -7.935], [-1.264, -9.447, -7.929], [-1.253, -5.088, -6.42], [-3.77, -5.089, -6.429], [-2.52, -2.918, -6.422], [-1.253, -0.731, -6.409], [-5.036, -2.924, -6.425], [-5.03, -7.26, -6.405], [-3.777, -0.741, -6.401], [-3.774, -9.447, -6.399], [-2.509, -7.256, -6.409], [-1.262, -9.45, -6.392], [-1.26, -2.189, -5.909], [-2.516, -4.368, -5.91], [-5.029, -4.373, -5.908], [-3.78, -2.194, -5.904], [-1.251, -6.535, -5.894], [-3.771, -6.534, -5.896], [-5.03, -0.006, -5.896], [-2.516, -0.006, -5.905], [-2.517, -8.714, -5.894], [-5.036, -8.716, -5.902], [-1.256, -2.183, -4.362], [-2.513, -4.367, -4.364], [-5.033, -4.363, -4.367], [-3.776, -2.177, -4.361], [-1.259, -6.539, -4.358], [-3.78, -6.548, -4.36], [0.001, -0.001, -4.359], [-2.52, -8.722, -4.358], [-2.515, -0.002, -4.364], [-5.034, -8.717, -4.366], [-5.037, -1.453, -3.854], [-2.513, -1.454, -3.854], [-5.034, -10.172, -3.854], [-1.26, -7.994, -3.85], [-2.516, -10.178, -3.85], [-3.778, -8.001, -3.845], [-5.035, -5.815, -3.855], [-2.522, -5.82, -3.853], [-3.775, -3.633, -3.858], [-1.255, -3.635, -3.856], [-5.036, -1.454, -2.313], [-2.518, -1.454, -2.313], [-5.036, -10.175, -2.313], [-1.259, -7.995, -2.313], [-2.518, -10.175, -2.313], [-3.777, -7.995, -2.313], [-5.036, -5.814, -2.313], [-2.518, -5.814, -2.313], [-3.777, -3.634, -2.313], [-1.259, -3.634, -2.313], [-3.777, -0.727, -1.799], [-1.259, -0.727, -1.799], [-3.777, -9.448, -1.799], [-5.036, -7.268, -1.799], [-1.259, -9.448, -1.799], [-2.518, -7.268, -1.799], [-3.777, -5.088, -1.799], [-1.259, -5.088, -1.799], [-2.518, -2.907, -1.799], [-5.036, -2.907, -1.799], [-3.777, -0.727, -0.257], [-1.259, -0.727, -0.257], [-3.777, -9.448, -0.257], [-5.036, -7.268, -0.257], [-1.259, -9.448, -0.257], [-2.518, -7.268, -0.257], [-3.777, -5.088, -0.257], [-1.259, -5.088, -0.257], [-2.518, -2.907, -0.257], [-5.036, -2.907, -0.257], [-3.777, -10.902, 0.257], [-1.259, -10.902, 0.257], [-2.518, -8.722, 0.257], [-3.777, -6.541, 0.257], [-5.036, -8.722, 0.257], [-1.259, -6.541, 0.257], [-2.518, -4.361, 0.257], [-5.036, -4.361, 0.257], [-1.259, -2.18, 0.257], [-3.777, -2.18, 0.257], [-3.777, -10.902, 1.799], [-1.259, -10.902, 1.799], [-2.518, -8.722, 1.799], [-3.777, -6.541, 1.799], [-5.036, -8.722, 1.799], [-1.259, -6.541, 1.799], [-2.518, -4.361, 1.799], [-5.036, -4.361, 1.799], [-1.259, -2.18, 1.799], [-3.777, -2.18, 1.799], [-2.518, -10.175, 2.313], [-5.036, -10.175, 2.313], [-1.259, -7.995, 2.313], [-2.518, -5.814, 2.313], [-3.777, -7.995, 2.313], [-5.036, -5.814, 2.313], [-1.259, -3.634, 2.313], [-3.777, -3.634, 2.313], [-5.036, -1.454, 2.313], [-2.518, -1.454, 2.313], [-2.517, -10.184, 3.845], [-5.039, -10.185, 3.847], [-1.262, -7.995, 3.852], [-2.524, -5.799, 3.859], [-3.771, -7.993, 3.852], [-5.038, -5.813, 3.854], [-1.268, -3.632, 3.861], [-3.78, -3.635, 3.861], [-5.041, -1.461, 3.852], [-2.518, -1.459, 3.848], [-1.26, -9.452, 4.359], [-3.774, -9.453, 4.352], [-5.034, -7.264, 4.363], [-3.779, -0.738, 4.361], [-1.263, -0.736, 4.367], [-2.515, -7.254, 4.368], [-1.258, -5.086, 4.376], [-2.527, -2.904, 4.38], [-5.041, -2.911, 4.378], [-3.786, -5.086, 4.381], [-3.778, -9.446, 5.89], [-1.263, -9.449, 5.896], [-5.033, -7.264, 5.903], [-1.263, -0.734, 5.906], [-3.788, -0.728, 5.904], [-2.519, -7.269, 5.91], [-1.264, -5.083, 5.923], [-2.526, -2.917, 5.931], [-5.05, -2.91, 5.93], [-3.784, -5.093, 5.934], [-5.035, -8.721, 6.381], [-1.257, -6.542, 6.402], [-3.782, -10.905, 6.386], [-1.269, -10.898, 6.406], [-2.515, -8.723, 6.408], [-3.789, -2.179, 6.421], [-3.774, -6.545, 6.429], [-1.277, -2.184, 6.437], [-2.524, -4.366, 6.447], [-5.046, -4.362, 6.442], [-5.024, -8.704, 7.924], [-3.796, -10.89, 7.938], [-1.239, -6.542, 7.964], [-1.272, -10.872, 7.97], [-1.286, -2.158, 8.0], [-2.514, -8.72, 7.988], [-2.508, -4.353, 8.02], [-3.776, -6.55, 8.017], [-3.787, -2.152, 8.012], [-5.032, -4.363, 8.022], [-5.038, -10.148, 8.403], [-2.544, -10.162, 8.414], [-1.228, -8.003, 8.441], [-3.767, -8.006, 8.44], [-5.079, -1.414, 8.468], [-2.498, -5.834, 8.483], [-5.039, -5.827, 8.488], [-3.782, -3.626, 8.5], [-2.537, -1.416, 8.494], [-1.247, -3.612, 8.557], [-1.127, -3.495, 10.123], [-4.666, -8.993, 10.253], [-1.171, -6.726, 10.305], [-1.244, -0.255, 10.348], [-4.317, -2.287, 10.378], [-3.002, -4.731, 10.409], [-5.358, -4.573, 11.76], [-1.89, -9.01, 11.787], [-1.964, -2.477, 11.801], [-3.644, -6.838, 11.82], [-3.708, -0.22, 11.868], [-1.096, -6.792, 13.262], [-2.85, -4.644, 13.289], [-1.24, -0.275, 13.313], [-4.36, -8.978, 13.298], [-4.489, -2.446, 13.309], [-2.023, -2.443, 14.71], [-3.791, -0.265, 14.746], [-3.59, -6.826, 14.707], [-5.332, -4.63, 14.682], [-1.814, -8.992, 14.722], [-4.551, -2.465, 16.187], [-1.269, -0.284, 16.199], [-1.066, -6.795, 16.136], [-2.821, -4.617, 16.151], [-4.317, -8.991, 16.166], [-2.038, -2.45, 17.655], [-3.781, -0.259, 17.629], [-3.582, -6.822, 17.594], [-5.35, -4.642, 17.632], [-1.782, -8.991, 17.616]]}, "structure_relaxed_in_r2scan": {"lattice_angstrom": [[-5.035, 0.0, 0.0], [-1.259, -10.902, 0.0], [1.315, 0.915, 34.405]], "species": ["Nb", "Nb", "Nb", "Nb", "Nb", "Ir", "Ir", "Ir", "Ir", "Ir", "Nb", "Nb", "Nb", "Nb", "Nb", "C", "C", "C", "C", "C", "C", "C", "C", "C", "C", "C", "C", "C", "C", "C", "C", "C", "C", "C", "C", "C", "C", "C", "C", "C", "C", "C", "C", "C", "C", "C", "C", "C", "C", "C", "C", "C", "C", "C", "C", "C", "C", "C", "C", "C", "C", "C", "C", "C", "C", "C", "C", "C", "C", "C", "C", "C", "C", "C", "C", "C", "C", "C", "C", "C", "C", "C", "C", "C", "C", "C", "C", "C", "C", "C", "C", "C", "C", "C", "C", "C", "C", "C", "C", "C", "C", "C", "C", "C", "C", "C", "C", "C", "C", "C", "C", "C", "C", "C", "C", "C", "C", "C", "C", "C", "C", "C", "C", "C", "C", "C", "C", "C", "C", "C", "C", "C", "C", "C", "C", "C", "C", "C", "C", "C", "C", "C", "C", "C", "C", "C", "C", "C", "C", "C", "C", "C", "C", "C", "C", "C", "C", "C", "C", "C", "C", "C", "C", "C", "C", "C", "C", "C", "C", "C", "C", "C", "C", "C", "C", "C", "C", "C", "C", "C", "C", "C", "C", "C", "C", "C", "C", "C", "C", "C", "C", "C", "C", "C", "C", "C", "C", "C", "C", "C", "C", "C", "C", "C", "C", "C", "C", "C", "C", "C", "C", "C", "C", "C", "C", "C", "C", "Nb", "Nb", "Nb", "Nb", "Nb", "Ir", "Ir", "Ir", "Ir", "Ir", "Nb", "Nb", "Nb", "Nb", "Nb", "Ir", "Ir", "Ir", "Ir", "Ir", "Nb", "Nb", "Nb", "Nb", "Nb", "Ir", "Ir", "Ir", "Ir", "Ir"], "cartesian_positions_angstrom": [[-4.298, -5.547, -15.391], [-5.605, -9.89, -15.392], [-0.926, -3.333, -15.295], [-2.381, -7.727, -15.48], [-2.694, -1.205, -15.349], [-4.908, -7.75, -13.957], [-5.126, -1.098, -13.875], [-3.0, -9.86, -13.891], [-1.816, -5.564, -13.849], [-3.446, -3.482, -13.847], [-4.522, -5.751, -12.417], [-0.759, -3.214, -12.511], [-2.644, -1.319, -12.413], [-2.299, -7.826, -12.46], [-5.259, -9.994, -12.337], [-2.649, -4.502, -12.195], [-2.532, -4.387, -10.613], [-3.786, -2.165, -10.552], [-5.033, -4.358, -10.558], [-1.277, -2.163, -10.545], [-3.736, -6.575, -10.528], [-1.236, -6.57, -10.542], [-1.266, -10.885, -10.504], [-3.806, -10.884, -10.516], [-2.522, -8.722, -10.485], [-5.05, -8.736, -10.454], [-3.777, -3.628, -10.085], [-5.027, -5.829, -10.063], [-5.042, -1.435, -10.085], [-1.273, -3.639, -10.067], [-2.525, -10.171, -10.076], [-2.493, -5.834, -10.058], [-3.782, -8.012, -10.03], [-2.542, -1.445, -10.028], [-1.252, -8.003, -10.014], [-5.051, -10.175, -9.988], [-3.768, -3.638, -8.505], [-1.259, -3.639, -8.494], [-5.023, -5.814, -8.48], [-2.504, -5.815, -8.49], [-5.04, -1.453, -8.49], [-2.526, -10.178, -8.474], [-3.782, -7.998, -8.459], [-2.522, -1.453, -8.469], [-1.259, -7.991, -8.449], [-5.045, -10.176, -8.434], [-3.765, -5.088, -7.983], [-2.518, -2.91, -7.982], [-1.253, -5.089, -7.981], [-5.032, -2.909, -7.995], [-1.261, -0.729, -7.975], [-5.033, -7.266, -7.963], [-3.784, -0.731, -7.965], [-2.519, -7.267, -7.963], [-3.779, -9.451, -7.958], [-1.269, -9.448, -7.956], [-1.253, -5.084, -6.429], [-3.773, -5.087, -6.428], [-2.518, -2.914, -6.432], [-1.261, -0.736, -6.424], [-5.037, -2.911, -6.438], [-5.034, -7.267, -6.418], [-3.782, -0.737, -6.419], [-3.776, -9.454, -6.413], [-2.516, -7.265, -6.417], [-1.263, -9.451, -6.411], [-1.261, -2.189, -5.916], [-2.515, -4.363, -5.915], [-5.032, -4.36, -5.918], [-3.778, -2.19, -5.915], [-1.255, -6.537, -5.91], [-3.776, -6.54, -5.908], [-5.04, -0.006, -5.909], [-2.52, -0.008, -5.911], [-2.519, -8.721, -5.904], [-5.034, -8.723, -5.907], [-1.259, -2.18, -4.37], [-2.516, -4.361, -4.37], [-5.037, -4.36, -4.372], [-3.777, -2.186, -4.37], [-1.256, -6.54, -4.368], [-3.773, -6.541, -4.365], [-0.003, -0.002, -4.367], [-2.518, -8.724, -4.364], [-2.52, -0.002, -4.369], [-5.036, -8.722, -4.366], [-5.034, -1.456, -3.856], [-2.52, -1.455, -3.856], [-5.038, -10.177, -3.854], [-1.259, -7.995, -3.853], [-2.52, -10.178, -3.853], [-3.776, -7.996, -3.853], [-5.032, -5.813, -3.855], [-2.514, -5.813, -3.854], [-3.778, -3.638, -3.856], [-1.259, -3.632, -3.856], [-5.036, -1.454, -2.313], [-2.518, -1.454, -2.313], [-5.036, -10.175, -2.313], [-1.259, -7.995, -2.313], [-2.518, -10.175, -2.313], [-3.777, -7.995, -2.313], [-5.036, -5.814, -2.313], [-2.518, -5.814, -2.313], [-3.777, -3.634, -2.313], [-1.259, -3.634, -2.313], [-3.777, -0.727, -1.799], [-1.259, -0.727, -1.799], [-3.777, -9.448, -1.799], [-5.036, -7.268, -1.799], [-1.259, -9.448, -1.799], [-2.518, -7.268, -1.799], [-3.777, -5.088, -1.799], [-1.259, -5.088, -1.799], [-2.518, -2.907, -1.799], [-5.036, -2.907, -1.799], [-3.777, -0.727, -0.257], [-1.259, -0.727, -0.257], [-3.777, -9.448, -0.257], [-5.036, -7.268, -0.257], [-1.259, -9.448, -0.257], [-2.518, -7.268, -0.257], [-3.777, -5.088, -0.257], [-1.259, -5.088, -0.257], [-2.518, -2.907, -0.257], [-5.036, -2.907, -0.257], [-3.777, -10.902, 0.257], [-1.259, -10.902, 0.257], [-2.518, -8.722, 0.257], [-3.777, -6.541, 0.257], [-5.036, -8.722, 0.257], [-1.259, -6.541, 0.257], [-2.518, -4.361, 0.257], [-5.036, -4.361, 0.257], [-1.259, -2.18, 0.257], [-3.777, -2.18, 0.257], [-3.777, -10.902, 1.799], [-1.259, -10.902, 1.799], [-2.518, -8.722, 1.799], [-3.777, -6.541, 1.799], [-5.036, -8.722, 1.799], [-1.259, -6.541, 1.799], [-2.518, -4.361, 1.799], [-5.036, -4.361, 1.799], [-1.259, -2.18, 1.799], [-3.777, -2.18, 1.799], [-2.518, -10.175, 2.313], [-5.036, -10.175, 2.313], [-1.259, -7.995, 2.313], [-2.518, -5.814, 2.313], [-3.777, -7.995, 2.313], [-5.036, -5.814, 2.313], [-1.259, -3.634, 2.313], [-3.777, -3.634, 2.313], [-5.036, -1.454, 2.313], [-2.518, -1.454, 2.313], [-2.515, -10.177, 3.852], [-5.035, -10.18, 3.853], [-1.258, -7.991, 3.854], [-2.518, -5.812, 3.86], [-3.775, -7.998, 3.853], [-5.033, -5.811, 3.86], [-1.261, -3.633, 3.859], [-3.778, -3.631, 3.86], [-5.039, -1.458, 3.854], [-2.519, -1.455, 3.854], [-1.257, -9.447, 4.357], [-3.773, -9.452, 4.358], [-5.03, -7.265, 4.361], [-3.78, -0.734, 4.362], [-1.259, -0.73, 4.365], [-2.519, -7.266, 4.365], [-1.259, -5.084, 4.372], [-2.521, -2.907, 4.372], [-5.039, -2.91, 4.376], [-3.776, -5.083, 4.378], [-3.768, -9.452, 5.902], [-1.255, -9.445, 5.901], [-5.027, -7.262, 5.908], [-1.257, -0.731, 5.91], [-3.779, -0.731, 5.906], [-2.514, -7.27, 5.915], [-1.255, -5.088, 5.923], [-2.521, -2.906, 5.924], [-5.044, -2.91, 5.93], [-3.775, -5.086, 5.936], [-5.025, -8.719, 6.376], [-1.255, -6.544, 6.412], [-3.777, -10.909, 6.394], [-1.254, -10.898, 6.402], [-2.51, -8.721, 6.418], [-3.787, -2.183, 6.424], [-3.768, -6.542, 6.432], [-1.269, -2.182, 6.436], [-2.511, -4.357, 6.436], [-5.04, -4.36, 6.449], [-5.024, -8.722, 7.929], [-3.784, -10.893, 7.958], [-1.235, -6.547, 7.971], [-1.256, -10.881, 7.972], [-1.281, -2.16, 8.004], [-2.512, -8.724, 8.019], [-2.504, -4.354, 8.009], [-3.77, -6.556, 8.029], [-3.784, -2.164, 8.007], [-5.031, -4.366, 8.029], [-5.022, -10.161, 8.396], [-2.517, -10.172, 8.43], [-1.23, -8.01, 8.459], [-3.773, -8.01, 8.444], [-5.076, -1.416, 8.472], [-2.499, -5.83, 8.488], [-5.026, -5.829, 8.496], [-3.777, -3.634, 8.501], [-2.539, -1.424, 8.485], [-1.242, -3.609, 8.555], [-1.12, -3.49, 10.137], [-4.808, -8.905, 10.277], [-1.128, -6.676, 10.357], [-1.451, -0.172, 10.406], [-4.282, -2.244, 10.36], [-3.011, -4.779, 10.454], [-5.36, -4.514, 11.788], [-2.024, -9.037, 11.836], [-1.952, -2.431, 11.792], [-3.678, -6.896, 11.817], [-3.887, -0.242, 11.899], [-1.073, -6.789, 13.292], [-2.842, -4.662, 13.238], [-1.381, -0.268, 13.424], [-4.455, -9.004, 13.336], [-4.505, -2.447, 13.33], [-2.076, -2.452, 14.722], [-3.902, -0.289, 14.795], [-3.599, -6.812, 14.689], [-5.353, -4.593, 14.688], [-1.878, -9.004, 14.751], [-4.63, -2.448, 16.244], [-1.382, -0.282, 16.273], [-1.067, -6.798, 16.075], [-2.854, -4.631, 16.1], [-4.372, -8.991, 16.175], [-2.132, -2.486, 17.659], [-3.887, -0.268, 17.659], [-3.582, -6.789, 17.552], [-5.409, -4.627, 17.624], [-1.83, -8.978, 17.598]]}}], "notes_on_the_results": {"notes": ["the search could add or remove atoms at the chemical potentials given, as if from a reservoir, and the interface energy includes what that gained; had the two crystals been their only source, with pure elements left over, the same cells would give 3.89 J/m², or less if those elements reacted in turn"]}, "run_times": ["structure search with the learned potential PET-MAD, 4 runs (180 to 249 atoms): 1,365 to 1,723 s each on 16 vCPUs (AMD EPYC, Intel Xeon).", "r²SCAN relaxation in our DFT code, 3 runs (180 to 247 atoms): 469 to 923 s each on 16 vCPUs (AMD EPYC, Intel Xeon).", "r²SCAN single point in our DFT code (180 atoms): 567 s on 16 vCPUs (AMD EPYC).", "r²SCAN single point in our DFT code, 2 runs (198 to 247 atoms): 209 to 259 s each on 16 vCPUs (AMD EPYC)."]}